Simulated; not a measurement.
{"formula": "CaSi2", "space_group": "P-3m1", "property": "surface energy and work function", "of": {"face": "(0 0 0 1)", "terminations": ["Si, with Si at 0.84 Å beneath it as cut", "Ca, with Si at 2.04 Å beneath it as cut"]}, "method": {"name": "r²SCAN on a slab", "program": "dft", "known_error": "In our r²SCAN tests, work functions were 0.2 eV too low on average and up to 0.7 (37 faces of 16 crystals), and five elements' mean surface energies within 21% of measurement; compounds' are untested."}, "notes": ["The surface stress is rough: in our test on one face of a metal, it went from 0.8 to 1.9 N/m with the mesh and the thickness.", "The cut breaks 23.0 Ca–Si (3.03 Å) bonds per nm², for the two new faces together.", "The slab's two sides differ, so its energy and stress are their means, and any pair of numbers is in the order of the terminations.", "The slab is bare and stoichiometric. A learned potential (PET-OMat) chose its cut and starting positions, from which r²SCAN relaxed it, with its middle held. A reconstruction may have been missed, and no other thickness was tried.", "The remaining notes are on the crystal's structure and ground state.", "A real form can lie above another if it is made at high pressure or temperature. DFT can also misrank two forms, as r²SCAN puts rutile above anatase, and hcp Co above bcc."], "structure": {"cell": {"a": 3.882, "c": 4.921}, "sites": [["Ca", "1a", 0, 0, 0], ["Si", "2d", "1/3", "2/3", 0.4149]], "relaxed_in": "r²SCAN", "starting_structure": "a calculated one from the Materials Project", "slab": {"atoms": 9, "thickness_A": 14.8, "surface_cell": {"a": 3.88, "b": 3.88, "gamma": 120.0}}}, "values": {"mean_surface_energy_J_per_m2": 1.23, "work_function_eV": [4.59, 3.51], "mean_tensile_surface_stress_averaged_over_directions_N_per_m": -0.2, "outer_atoms_move_out_from_slab_middle_A": [{"Si": -0.11}, {"Ca": -0.16}]}, "ground_state": {"method": "r²SCAN", "program": "dft", "energy_above_hull_meV_per_atom": 20, "magnetic_order": "none"}, "notes_on_the_results": {"notes": ["Another cut of this face gives 1.03 J/m².", "The remaining notes are on the crystal's structure and ground state.", "The crystal lies 20 meV per atom above another structure of this formula, one from the Materials Project in space group R-3m."]}, "run_times": {"this_property": ["The learned potential PET-OMat, first guess at the structure, which DFT may not use (3 atoms): 9 s on 4 vCPUs (AMD EPYC).", "The learned potential PET-OMat, screening and relaxations of candidate slabs, 3 runs (at most 112 atoms): from 18 s (1 face) to 2.1 min (12 faces) on 16 vCPUs (AMD EPYC), summing to 2.7 min.", "r²SCAN relaxation in a fixed cell (18 atoms, 60 k-points, cell with vacuum, 6 steps): 49 s on 4 vCPUs (AMD EPYC 9R45).", "r²SCAN relaxation in a fixed cell, 3 runs (cell with vacuum): from 24 s to 32 s (both of those: 18 atoms, 60 k-points, 6 steps) on 16 vCPUs, summing to 83 s.", "r²SCAN single point, 4 runs: from 14 s (6 atoms, 1,764 k-points) to 24 s (18 atoms, 196 k-points, cell with vacuum) on 16 vCPUs, summing to 76 s.", "r²SCAN single point, 4 runs: from 9 s (3 atoms, 14×14×14 k-mesh) to 40 s (3 atoms, 4,704 k-points) on 4 vCPUs, summing to 93 s.", "Together these used 96 vCPU-minutes.", "These runs were for 4 cuts of its faces together."]}}